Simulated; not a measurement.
{"formula": "BaSrAgBi", "space_group": "F-43m", "property": "refractive index and optical absorption", "method": {"name": "r²SCAN with spin–orbit coupling, by independent particles, with the shift that would give HSE06's gap without the coupling, and without excitons, local fields or phonons", "program": "dft", "known_error": "In our tests it missed 15 measured gaps of compounds of Tl, Pb or Bi by 0.4 eV on average, mostly too low, and eight refractive indices were 4% too high."}, "notes": ["Each transition is smeared by 0.1 eV, which limits how well an onset is placed.", "The onsets share the error of HSE06's gap. In our tests on 80 compounds of Cu or Ag, HSE06 missed the measured gap by 0.35 eV on average, and was usually too narrow."], "caution": "Some of these results are doubtful; see the notes after them.", "values": {"refractive_index_at_long_wavelengths": 5.82, "electronic_permittivity": 33.9, "refractive_index_at_589_nm": 3.5, "abbe_number": null, "onset_of_direct_absorption_at_1_per_μm_eV": 0.59, "onset_above_band_gap_eV": 0.43, "onset_of_direct_absorption_at_10_per_μm_eV": 0.6, "direct_absorption_at_589_nm_per_μm": 46, "efficiency_of_an_ideal_solar_cell_0.5_μm_thick_by_direct_absorption_percent": 0.7}, "structure": {"cell": {"a": 8.171}, "sites": [["Ba", "4a", 0, 0, 0], ["Sr", "4b", 0.5, 0.5, 0.5], ["Ag", "4c", 0.25, 0.25, 0.25], ["Bi", "4d", 0.75, 0.75, 0.75]], "relaxed_in": "r²SCAN+rVV10", "starting_structure": "a calculated one from the Alexandria database"}, "ground_state": {"method": "r²SCAN+rVV10", "program": "dft", "energy_above_hull_meV_per_atom": 77, "magnetic_order": "none"}, "notes_on_the_results": {"notes": ["Every transition is moved down by 0.04 eV, which without the coupling would make the least direct gap 0.71 eV, as in HSE06. The coupling narrows r²SCAN's least direct gap by 0.11 eV, to 0.63 eV, which the shift makes 0.59 eV. It narrows r²SCAN's band gap by 0.06 eV, and the same change turns the 0.23 eV in HSE06 into 0.17 eV.", "The absorption at 589 nm is rough: near that height above the edge, a sum on this k-mesh without the coupling is up to 20% off the converged absorption. The absorption that is given below without the coupling is the converged one.", "Up to 8 eV, the mean ε₂, smoothed by 0.1 eV, has peaks of 58 at 0.8 eV, 15 at 2.3 eV, 5.6 at 4.9 eV and 2.9 at 7.3 eV.", "Light of 589 nm lies above the direct gap, so the index there is the real part of a complex one, which we haven't tested and which can change fast with the wavelength. The index doesn't rise from 656 nm to 486, where it is 3.09 and 2.55, so it has no Abbe number.", "Sunlight (AM1.5G) offers 69.0 mA/cm² above the band gap of 0.17 eV, of which a film 500 nm thick on a mirror, with no reflection at its front, absorbs 62.6 by direct transitions. With only the radiative loss of a perfect absorber with that gap, a film's efficiency would be 0.7%.", "Without the coupling, by the same functional and shift, absorption would reach 1 per μm at 0.71 eV, which is 0.48 eV above its band gap of 0.23 eV; at 589 nm the absorption would be 23 per μm and the index 3.20; a film's efficiency would be 1.8%.", "The remaining notes are on the crystal's structure and ground state.", "In r²SCAN+rVV10, a gap as narrow as this crystal's is often half the real one, or less."]}, "run_times": {"this_property": ["r²SCAN single point, 2 runs (4 atoms): 6 s (4×4×4 k-mesh) and 6 s (7×7×7 k-mesh) on 4 vCPUs (AMD EPYC).", "r²SCAN single point with band energies, 5 runs (4 atoms, 6×6×6 k-mesh): from 8 s (bands at 36 k-points) to 13 s (bands at 75 k-points) on 4 vCPUs (AMD EPYC), summing to 51 s.", "HSE06 single point with band energies, 2 runs (4 atoms, 5×5×5 k-mesh): 15 s (bands at 3 k-points) and 23 s (bands at 4 k-points) on 16 vCPUs (AMD EPYC).", "r²SCAN+SOC single point with band energies (4 atoms, 5×5×5 k-mesh, with a search for the band edges over many further k-points): 15 s on 16 vCPUs (AMD EPYC).", "r²SCAN+SOC ground state and band symmetries (4 atoms, 6×6×6 k-mesh): 13 s on 16 vCPUs (AMD EPYC).", "r²SCAN+SOC single point with independent-particle optics (4 atoms, 6×6×6 k-mesh, 30×30×30 k-mesh for the optics, 70 empty bands): 7.2 min on 16 vCPUs (AMD EPYC).", "r²SCAN single point with independent-particle optics (4 atoms, 6×6×6 k-mesh, 30×30×30 k-mesh for the optics, 35 empty bands): 97 s on 16 vCPUs (AMD EPYC).", "r²SCAN single point with independent-particle optics (4 atoms, 6×6×6 k-mesh, 35 empty bands, k·p interpolation between the k-points): 1.8 min on 4 vCPUs (AMD EPYC).", "Together these used 2.8 vCPU-hours."]}}